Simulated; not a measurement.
{"formula": "LaCe5N6", "space_group": "C2/m", "property": "band gap", "method": {"name": "HSE06, without phonons or spin–orbit coupling", "program": "dft", "known_error": "In our tests HSE06 left no gap in two magnets that are measured to have one of about 1 eV or more."}, "notes": ["The calculation keeps the crystal's symmetry, so it could miss a gap that needs orbitals or charges to order, or atoms to pair.", "The remaining notes are on the crystal's structure and ground state.", "r²SCAN leaves the 4f electron of trivalent Ce at the Fermi level, which can make an insulator a metal. A partly filled 4f shell has several states in r²SCAN, and a calculation can end in one that is up to 0.1 eV per atom above the lowest.", "r²SCAN can give a metal moments that are too large, or that the real one lacks, and can choose the wrong order."], "caution": "Some of these results are doubtful; see the notes after them.", "values": {"band_gap_eV": 0.0, "sizes_of_the_largest_moments_within_atomic_spheres_μB": {"Ce": 0.87}}, "structure": {"cell": {"a": 6.264, "b": 10.841, "c": 6.262, "beta": 109.5}, "sites": [["La", "2a", 0, 0, 0], ["Ce", "2d", 0, 0.5, 0.5], ["Ce", "4g", 0, 0.3334, 0], ["Ce", "4h", 0, 0.1671, 0.5], ["N", "4i", 0.2601, 0, 0.7445], ["N", "8j", 0.2417, 0.3276, 0.7428]], "relaxed_in": "r²SCAN", "starting_structure": "a calculated one from the Alexandria database"}, "ground_state": {"method": "r²SCAN", "program": "dft", "energy_above_hull_meV_per_atom": 4, "band_gap_eV": 0.0, "magnetic_order": "ferromagnetic", "kind_of_order_is_decided_in_this_method": false}, "notes_on_the_results": {"notes": ["Neither spin has a gap at the Fermi level in HSE06.", "HSE06's run for the gap ends with other moments than the ground state's: the net moment per formula unit goes from 3.35 to 4.86 μB.", "The remaining notes are on the crystal's structure and ground state.", "The magnetic order is undecided, since the lowest states are too close to rank with confidence."]}, "run_times": {"this_property": ["HSE06 single point with band energies, 2 runs (12 atoms, 84 k-points, bands at 11 k-points, spin-polarised): 9.5 to 14 min each on 16 vCPUs (AMD EPYC).", "PBEsol+U single point, 2 runs (12 atoms, 18 k-points, spin-polarised): 14 to 29 s each on 4 vCPUs (AMD EPYC).", "PBEsol+U search for the lowest filling of the orbitals (12 atoms, 18 k-points, spin-polarised, light settings): 70 s on 4 vCPUs (AMD EPYC).", "Together these used 6.4 vCPU-hours."]}}